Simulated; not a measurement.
{"formula": "C4H4O2N2", "space_group": "P-1", "property": "vacancy", "of": {"defect": "H vacancy", "site": ["H", "2i", 0.4714, 0.5399, 0.7458], "charge": 0}, "method": {"name": "r²SCAN+rVV10 supercell, relaxed in a fixed cell", "program": "dft", "known_error": "In 25 pure metals the vacancy's energy was 0.3 eV from the measured one on average and up to 1.1 eV off, and five vacancies other than O's in compounds with a gap were 0.2 to 1.1 eV too low; no alloy or metallic compound was checked, and of magnetic compounds only two oxides, whose O vacancies were 0.3 and 0.9 eV too high."}, "notes": ["It is in a supercell of 96 atoms that repeats every 9.7 Å.", "In the compound the chemical potential of H is at most its element's, and wherever it is lower, the vacancy costs less by as much.", "Only the neutral defect was calculated, though in a crystal with a gap a charged one may cost less.", "An element's sites are numbered in the order in which the structure lists them.", "The remaining notes are on the crystal's structure and ground state.", "In a crystal of molecules, the gap in r²SCAN+rVV10 was typically 35 to 45% narrower than by G₀W₀ in our tests."], "structure": {"cell": {"a": 5.61, "b": 5.75, "c": 7.016, "alpha": 82.26, "beta": 81.29, "gamma": 73.69}, "sites": [["C", "2i", 0.1032, 0.1553, 0.1499], ["C", "2i", 0.1396, 0.7495, 0.3068], ["C", "2i", 0.1552, 0.7885, 0.7764], ["C", "2i", 0.248, 0.9272, 0.1906], ["H", "2i", 0.1768, 0.2969, 0.0644], ["H", "2i", 0.1892, 0.2909, 0.5417], ["H", "2i", 0.4463, 0.8739, 0.1421], ["H", "2i", 0.4714, 0.5399, 0.7458], ["O", "2i", 0.2583, 0.5324, 0.354], ["O", "2i", 0.2955, 0.5648, 0.8187], ["N", "2i", 0.1075, 0.171, 0.6317], ["N", "2i", 0.2588, 0.9468, 0.6689]], "relaxed_in": "r²SCAN+rVV10", "starting_structure": "a measured one from the Crystallography Open Database"}, "values": {"formation_energy_with_its_atom_put_in_its_element_eV": 2.23, "the_same_with_no_atom_moved_eV": 2.79, "element_as": "H₂ molecules", "change_of_net_moment_muB": 1.0}, "ground_state": {"method": "r²SCAN+rVV10", "program": "dft", "energy_above_hull_meV_per_atom": 251, "magnetic_order": "none"}, "notes_on_the_results": {"notes": ["Of the sites that DFT relaxed, the cheapest is H4.", "Relaxing moves the nearest atom, O, by 0.23 Å outwards.", "The crystal's gap in r²SCAN+rVV10 is 2.50 eV, and the vacancy leaves 1.0 empty states in it, about 0.7 eV above the valence band. Further empty levels lie down to about 0.2 eV under the conduction band, and its filled levels lie up to about 0.1 eV above the valence band.", "A learned potential (PET-OMat) gave DFT its first guesses, and found no other low minimum by pushing the atoms around this vacancy. From the undistorted crystal, DFT reached the same energy. Also relaxed: H2, 0.35 eV higher (its largest move is O's 0.29 Å); H3, 0.51 eV higher (its largest move is H's 0.08 Å). A further site was relaxed only with that potential, which puts H1 higher, though it can misrank them.", "The remaining notes are on the crystal's structure and ground state.", "Its volume ends 7% smaller than in the measured structure from which it began. The calculation leaves out thermal and zero-point expansion.", "Another structure of this formula, a measured one (COD 2233232) in space group Pna2_1, made of separate C₄H₄O₂N₂ molecules whose atoms are bonded differently, lies 103 meV per atom below the crystal."]}, "run_times": {"this_property": ["The learned potential PET-OMat, relaxations of a supercell with a vacancy (95 atoms, 4 defect positions): 4.3 min on 16 vCPUs (AMD EPYC).", "r²SCAN+rVV10 relaxation in a fixed cell, 9 runs (8 k-points): from 22 s (95 atoms, 8 steps) to 68 s (96 atoms, 7 steps) on 16 vCPUs, summing to 6.2 min.", "r²SCAN+rVV10 single point, 13 runs: from 8 s (24 atoms, 108 k-points) to 40 s (95 atoms, 3×3×3 k-mesh, spin-polarised) on 16 vCPUs, summing to 4.3 min.", "r²SCAN+rVV10 single point (24 atoms, 32 k-points): 5 s on 4 vCPUs (AMD EPYC).", "Together these used 4.0 vCPU-hours.", "Its runs, timed or not, include those on the perfect crystal, but not any shared ones behind its element's energy."]}}